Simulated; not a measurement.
{"formula": "RbZn2(HPO4)(PO4)", "space_group": "P-1", "property": "point defect", "of": {"defect": "interstitial O"}, "method": {"name": "HSE06 supercell at one k-point, with the atoms held where r²SCAN left them after a search in PBEsol, and corrected for its size", "program": "VASP 6.6.1, with our DFT code for the band gap and the permittivities, and pydefect 0.10.1 for the correction", "known_error": "This sort of defect wasn't checked systematically, but donors' levels deeper than 0.1 eV were 0.3 eV from measured ones on average, and anion vacancies' 0.5 eV; it binds localised holes less deeply than our study in r²SCAN, by up to 2 eV in the widest gaps."}, "notes": ["Charges from +2 to −2 were calculated, in a supercell of 84 atoms whose images lie 11.4 Å apart. There, at one mean-value k-point, away from Γ, VASP relaxed 16 defect structures with PBEsol, and then, with r²SCAN, the best at each charge that the defect held. A relaxation stops, often at its first step in the second functional, once it is predicted to gain under 4 meV more in the first or 8 meV in the second, and that gain is counted. One that runs out of steps may have up to 50 meV left. The size correction (after Kumagai and Oba) uses a static permittivity of 5.0 to 5.9 by axis.", "Each charge's spin was chosen at a k-point that splits degenerate levels, and in PBEsol unless another came close there, so a higher one may be the true one. Only its likeliest places were calculated, so a lower one may have been missed. Only the nearest neighbours are listed, so longer bonds may be left out.", "The remaining notes are on the crystal's structure and ground state.", "The gap in r²SCAN is typically 20 to 30% too narrow, by our tests."], "caution": "Some of these results are doubtful; see the notes after them.", "structure": {"cell": {"a": 5.237, "b": 8.87, "c": 9.76, "alpha": 75.36, "beta": 77.3, "gamma": 73.74}, "sites": [["Rb", "2i", 0.2079, 0.2064, 0.3213], ["Zn", "2i", 0.1144, 0.1166, 0.7734], ["Zn", "2i", 0.3094, 0.3887, 0.8883], ["H", "2i", 0.44, 0.5797, 0.5963], ["P", "2i", 0.17, 0.7443, 0.9506], ["P", "2i", 0.3876, 0.7471, 0.3862], ["O", "2i", 0.0282, 0.2686, 0.9021], ["O", "2i", 0.0706, 0.9046, 0.8528], ["O", "2i", 0.0849, 0.7971, 0.3863], ["O", "2i", 0.1475, 0.6116, 0.8823], ["O", "2i", 0.4285, 0.6951, 0.5493], ["O", "2i", 0.4557, 0.7265, 0.9757], ["O", "2i", 0.4732, 0.3983, 0.6844], ["O", "2i", 0.4834, 0.1119, 0.6801]], "relaxed_in": "r²SCAN", "starting_structure": "a measured one from the Crystallography Open Database"}, "values": {"host_band_gap_eV": 5.96, "stable_charges": [1, 0, -2], "further_charges_may_be_stable": true, "transition_levels": [{"charges": "+1/0", "above_valence_band_eV": 1.17, "below_conduction_band_eV": 4.79}, {"charges": "0/-2", "above_valence_band_eV": 3.38, "below_conduction_band_eV": 2.58}]}, "ground_state": {"method": "r²SCAN", "program": "our DFT code", "energy_above_hull_meV_per_atom": 0, "magnetic_order": "none"}, "notes_on_the_results": {"notes": ["VASP then ran HSE06 on four of the defect's structures and on the perfect cell, with the atoms held. Those are the states that were stable in r²SCAN or might become so, and the hybrid hasn't tested any other charge. The valence-band top is the perfect cell's highest level, moved by r²SCAN's step from its k-point to the true top, and the gap of 6.0 eV is HSE06's by our DFT code.", "As the Fermi level rises through the gap, the defect's charge goes from +1 to 0, then −2. (+1/0) lies 1.17 eV above the valence-band top and 4.79 eV below the conduction-band bottom. (0/−2) lies 3.38 eV above the valence-band top and 2.58 eV below the conduction-band bottom. It takes more than one electron at once, but there the charge −1 lies 0.04 eV higher, so near that a negative U isn't shown.", "Counting from the valence-band top, the study from r²SCAN's energies, in the same gap, has (+1/0) at 1.18 eV; (0/−1) unsettled at 2.46 eV; (−1/−2) at 4.10 eV. That study's energy at a charge of −1 isn't plain r²SCAN's, whose self-interaction tends to spread a carrier. The trapped hole's energy is taken from its orbital, as calculated in the same structure without that carrier.", "At a charge of −2, it has 1 P at 1.73 Å and 2 Zn at 1.97 to 2.09 Å, and one O atom has moved 0.7 Å away from it. At a charge of 0, it has 1 O at 1.49 Å. At a charge of +1, with one unpaired electron and 94% of the atoms' spin on two O, it has 1 O at 1.35 Å.", "At a charge of +1, HSE06 leaves a force of 1.9 eV/Å, net of any in the perfect cell, on an atom, so that state might gain up to some tenths of an eV by relaxing. With self-interaction taken out, the study in r²SCAN traps a hole 4.10 eV from the valence-band top, at a charge of −1. Methods can differ by half an eV or more on such a carrier, even on one structure.", "HSE06 often makes so wide a gap too narrow, by a few tenths of an eV or, in the widest, by over 2 eV, so levels may lie further from one edge or both than is given, and one just inside the true gap may be missed."]}, "run_times": {"this_property": ["Our DFT code, r²SCAN single point (28 atoms, 24 k-points): 17 s on 4 vCPUs (AMD EPYC).", "Our DFT code, HSE06 single point with band energies (28 atoms, 18 k-points, bands at 1 k-point): 3.2 min on 16 vCPUs (AMD EPYC).", "Our DFT code, r²SCAN single point with band energies (28 atoms, 56 k-points, bands at 4 k-points): 9 s on 16 vCPUs (AMD EPYC).", "Our DFT code, r²SCAN DFPT Γ-point phonons, permittivity and Born charges with their ground state (28 atoms, 24 k-points, further k-points of its own for the field's response): 86 s on 16 vCPUs (AMD EPYC).", "pydefect, finite-size charge corrections, 27 runs: 2 to 4 s each on 4 vCPUs (AMD EPYC), summing to 75 s.", "Its runs, timed or not, include those on the perfect crystal, and the semilocal search for the defect's structures."]}}